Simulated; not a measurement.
{"formula": "Ba2Co2Ge2N", "space_group": "P-1", "property": "orbital make-up of the electronic states", "method": {"name": "r²SCAN, with Löwdin's projections of the states", "program": "our DFT code", "known_error": "In our tests on 61 crystals, our DFT code and VASP agreed within 0.05 eV on a centre and 1 point on a share nine times in ten, but another choice of orbitals often changes a share by 10 to 60% of itself, and typically moves a centre by 0.1 eV, or by 0.3 for an early metal's d and 0.7 for a metal's p."}, "notes": ["Our DFT code projects the states on free atoms' orbitals, made orthogonal by Löwdin's method, and our own script averages over energy, so counts and shares are approximate.", "A shell's centre is the mean energy of the middle 80% of its filled states, over all its element's atoms, and its marks are the means around their 10% and 90% points. Its count includes its share of the bonds, so a formally empty shell has one too.", "What a shell has below the lowest energy that is counted, as in the 2s bands of N, O and F, is left out, so its count can be short.", "Energies are from the Fermi level, and states are counted down to −12 eV, or −17 for Ba 5p and Ge 4s. A shell may have gaps between its marks, so its centre is a mean and needn't be a level. Weight in a distant band can pull a mark far out, and the centre too.", "Densities of states are of both spins, and are converged to about 5%, except beside narrow peaks and in dips. Those at the Fermi level are averaged over about 0.1 eV, so beside a steep edge they take in its tail.", "The rest of the states lies in shells that aren't named, such as most elements' outer s, or in no orbital, as between the atoms. Most metals' empty p shells aren't projected on, so their neighbours' counts and shares take in part of that weight.", "The empty d shell of Ba is projected on for the shares, and not for the counts.", "The d shell of Ba is wide enough to take in part of the neighbours' states, so its weight at the Fermi level can be too high.", "These states are calculated without spin–orbit coupling, which would split Ba 5p.", "The remaining notes are on the crystal's structure and ground state.", "r²SCAN can give a metal moments that are too large, or that the real one lacks, and can choose the wrong order.", "r²SCAN puts the magnetic metals Cr, Fe and Co too low in energy beside many of their compounds, so this crystal's energy above the hull may be too high."], "caution": "The crystal's structure or ground state is in some doubt; see the notes after the results.", "structure": {"cell": {"a": 4.196, "b": 6.125, "c": 6.518, "alpha": 99.55, "beta": 106.56, "gamma": 104.52}, "sites": [["Ba", "2i", 0.2568, 0.8052, 0.6843], ["Co", "2i", 0.0483, 0.2645, 0.9324], ["Ge", "2i", 0.4487, 0.6177, 0.1864], ["N", "1a", 0, 0, 0]], "relaxed_in": "r²SCAN", "starting_structure": "a calculated one from the Alexandria database"}, "values": {"filled_shells": {"Ba 5p": {"electrons_per_atom": 6.0, "centre_eV": -13.66, "lower_mark_eV": -14.1, "upper_mark_eV": -12.9}, "Co 3d": {"electrons_per_atom": 7.8, "centre_eV": -2.22, "lower_mark_eV": -4.7, "upper_mark_eV": -0.8}, "Ge 4s": {"electrons_per_atom": 1.6, "centre_eV": -8.59, "lower_mark_eV": -10.2, "upper_mark_eV": -5.1}, "Ge 4p": {"electrons_per_atom": 3.3, "centre_eV": -2.53, "lower_mark_eV": -4.5, "upper_mark_eV": -0.7}, "N 2p": {"electrons_per_atom": 4.2, "centre_eV": -4.64, "lower_mark_eV": -6.1, "upper_mark_eV": -1.8}}, "states_at_the_fermi_level_per_eV_per_atom": 0.37, "mean_states_per_eV_per_atom_in_ranges_from_the_fermi_level": {"−1.5 to 0 eV": 0.73, "−0.3 to 0 eV": 0.37, "0 to 0.3 eV": 0.48, "0 to 1.5 eV": 0.56}, "shares_at_the_fermi_level_percent": {"Co 3d": 46, "Ge 4p": 21, "Ba 5d": 21, "N 2p": 5, "Ge 4s": 1, "the rest": 6}, "states_at_the_fermi_level_per_eV_per_atom_of_its_element": {"Ba 5d": 0.27, "Co 3d": 0.6, "Ge 4s": 0.012, "Ge 4p": 0.27, "N 2p": 0.12}}, "ground_state": {"method": "r²SCAN", "program": "our DFT code", "energy_above_hull_meV_per_atom": 15, "magnetic_order": "antiferromagnetic"}, "notes_on_the_results": {"notes": ["Within 1.5 eV of the Fermi level the density of states, per eV and atom and averaged over about 0.1 eV, is highest (1.23) at −1.40 eV. Within 1.5 eV of the Fermi level it is lowest (0.37) at −0.30 eV.", "The remaining notes are on the crystal's structure and ground state.", "The crystal's relaxation began in space group C2/m with 7 atoms in the primitive cell, and didn't keep that symmetry.", "Against the structure on which the magnetic orders were first compared, the lowest one's relaxation strains the crystal by up to 7.0% and shifts atoms by up to 0.23 Å."]}, "run_times": {"this_property": ["Our DFT code, r²SCAN single point with density of states, 2 runs (14 atoms, 210 k-points, 1,188-point k-mesh for the density of states, spin-polarised): 3.4 min each on 16 vCPUs (AMD EPYC).", "Of these, the runs added for the analysis of the shells (methods run: r²SCAN) used 54 vCPU-minutes.", "Of these, the runs added for the analysis of the Fermi level (methods run: r²SCAN) used 55 vCPU-minutes.", "A calculation may also rest on runs that weren't added for it."]}}